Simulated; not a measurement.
{"formula": "KSrCoH6", "space_group": "F-43m", "property": "point defect", "of": {"defect": "Y on Sr's site"}, "method": {"name": "r²SCAN supercell at one k-point, searched from several starting structures in PBEsol, corrected for its size, and set against HSE06's band edges", "program": "VASP 6.6.1, with our DFT code for the band edges and the permittivity, and pydefect 0.10.1 for the correction"}, "notes": ["The remaining notes are on the crystal's structure and ground state.", "The gap in r²SCAN is typically 20 to 30% too narrow, by our tests."], "caution": "Some of these results are doubtful; see the notes after them.", "structure": {"cell": {"a": 7.536}, "sites": [["K", "4a", 0, 0, 0], ["Sr", "4b", 0.5, 0.5, 0.5], ["Co", "4c", 0.25, 0.25, 0.25], ["H", "24g", 0.0448, 0.25, 0.25]], "relaxed_in": "r²SCAN", "starting_structure": "a calculated one, made by putting other elements into a structure from the Materials Project or the Crystallography Open Database and relaxing it with the learned potential PET-OMat"}, "values": {"host_band_gap_eV": 4.38, "stable_charges": [1, 0], "further_charges_may_be_stable": true, "transition_levels": [{"charges": "+1/0", "above_valence_band_eV": null, "below_conduction_band_eV": null}], "formation_energy_with_fermi_level_at_valence_band_top_eV": {"+1": -2.45, "0": null}, "formation_energy_with_fermi_level_in_mid_gap_eV": -0.26, "growth_for_these_energies": {"chemical_potentials_from_elements_at_0_K_eV": {"Y": -1.34, "Sr": -0.96}, "in_equilibrium_with": ["elemental Co", "solid KH from the Materials Project", "solid YH₂ from the Materials Project", "solid Sr₂CoH₆ (structure by analogy)"]}, "unpaired_electrons": {"+1": 0, "0": 1}}, "ground_state": {"method": "r²SCAN", "program": "our DFT code", "energy_above_hull_meV_per_atom": 0, "magnetic_order": "none"}, "notes_on_the_results": {"notes": ["Charges from +1 to −3 were calculated, in a supercell of 72 atoms whose images lie 10.7 Å apart. There, at one mean-value k-point, away from Γ, VASP relaxed 19 defect structures with PBEsol, and then, with r²SCAN, the best at each charge that the defect held. A relaxation stops, often at its first step in the second functional, once it is predicted to gain under 4 meV more in the first or 8 meV in the second, and that gain is counted. One that runs out of steps may have up to 50 meV left. The size correction (after Kumagai and Oba) uses a static permittivity of 7.7.", "Aligned by the mean electrostatic potential, HSE06's valence-band top lies 1.50 eV below r²SCAN's, and its conduction-band bottom 0.50 eV above r²SCAN's, whose gap is 2.37 eV with the supercell's settings. Unless it is said below, a deep level stays put while those edges move, so its depth changes by that edge's shift.", "It isn't known whether the defect can turn negative.", "At a charge of +1, it has 12 H at 2.49 to 2.51 Å and 4 Co at 3.07 Å, where Sr had 12 H at 2.69 Å and 4 Co at 3.26 Å. At a charge of 0 the defect has the localised electron. 37% of its orbital is on one Co, with 22% in all on two more Co and 12% on one Y, up to 5.1 Å away. The first Co's 6 bonds to H, of 1.55 Å, lengthen by between 0.01 and 0.08 Å.", "By these energies the crystal can't form from H₂ at 1000 K and 1 bar (−0.71 eV for H), so the growth that needs the least of that gas is taken, whether or not it is the best.", "The following capture's numbers are only for information, and aren't settled, since the energy of one of its two charges isn't. At a charge of 0 the defect can capture a hole from the valence-band top, which frees 3.69 eV. The atoms then move, by 1.6 amu^½ Å in mass-weighted distance, and give 0.54 eV to phonons, so the emission peaks at 3.15 eV. Of that relaxation, 0.36 eV is the correction for the cell's size, mostly for the ions' polarisation beyond it. The motion and its forces are only those within the cell. By the forces that set off that motion, the phonons' mean energy is 139 meV, and so the Huang–Rhys factor is 3.9. That makes the band 0.64 eV wide at half its height in the cold, and 0.65 eV at 300 K. The two states' parabolas cross 4.6 eV up, which is the classical barrier to capture without light. Any error in HSE06's gap passes into these energies.", "At a charge of −1 the extra electrons spread widely from each of the search's usual starting structures that settled in PBEsol, whose conduction band lies too low. So four distorted starting structures were relaxed again at a k-point where that band lies 0.22 eV higher. None gave a settled structure with those electrons localised in the gap. A DX centre isn't ruled out.", "At a charge of 0 the electron is loosely trapped. In our tests such ones came out up to 1.1 eV deeper than in HSE06, so that charge's energy and levels aren't settled.", "These numbers aren't settled, and are only for information. With the Fermi level at the valence-band top, the formation energy came out at 1.24 eV at a charge of 0. A localised carrier's energy is from an orbital of the distorted cell without it, and moves with its band edge from r²SCAN to HSE06. Counted from the valence-band top, the runs put the level (+1/0) at 3.69 eV.", "With the Fermi level less than 2.45 eV above the valence-band top its energy is below zero, so it would form until it had pushed the Fermi level back.", "Only the nearest neighbours are listed, so longer bonds may be left out. Where Y has a partly filled d shell, its levels are less sure, since r²SCAN misplaces such a shell. HSE06 may make the gap of a non-magnetic compound of Co far too wide, as it does pyrite's by over 1 eV, so levels may lie nearer one edge or both than is given. The edges' error also passes into the formation energies of charged states, and of those with a shallow or localised carrier."], "on_the_method": {"known_error": "Twenty donors' levels were 0.15 eV from measured ones on average, but the seven deeper than 0.1 eV were 0.4 off and the worst 1.4; formation energies were 0.5 eV off for Schottky and Frenkel pairs, nearly all in halides, and a like calculation of neutral oxygen vacancies was 0.8 eV off."}}, "run_times": {"this_property": ["Our DFT code, r²SCAN single point (9 atoms, 5×5×5 k-mesh): 6 s on 4 vCPUs (Intel Xeon).", "Our DFT code, HSE06 single point with band energies (9 atoms, 5×5×5 k-mesh, bands at 2 k-points): 15 s on 16 vCPUs (Intel Xeon).", "Our DFT code, r²SCAN single point with band energies (9 atoms, 6×6×6 k-mesh, bands at 4 k-points): 9 s on 4 vCPUs (Intel Xeon).", "Our DFT code, r²SCAN DFPT Γ-point phonons, permittivity and Born charges with their ground state (9 atoms, 5×5×5 k-mesh, further k-points of its own for the field's response): 47 s on 4 vCPUs (Intel Xeon).", "pydefect, finite-size charge corrections, 22 runs: 1 to 3 s each on 4 vCPUs (AMD EPYC), summing to 46 s.", "Its runs, timed or not, include those on the perfect crystal, and any on an element, but not those behind its hull of competing phases."]}}